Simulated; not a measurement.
{"material": "amorphous Si₀.₆Nb₀.₄O₂.₂ on InP", "family": "amorphous insulators on silicon, germanium and other cubic channels", "design": {"channel": "InP", "host": "Si", "guest": "Nb", "share": 0.4, "nitrogen": 0}, "what": "one periodic stack of amorphous Si₀.₆Nb₀.₄O₂.₂ and InP(001), with two interfaces", "formula": "In48Nb18O111P40Si27", "method": "A stack is periodic, with two abrupt interfaces on InP(001), and has no native oxide, interlayer, hydrogen or fixed charge. Both of the channel's faces end in In. The insulator has just enough extra anions to take the electrons of the faces' cut bonds. The insulator was melted and quenched between the faces by the learned potential PET-MAD, with every mass set to 25 u, under restraints that keep the channel whole, its back bonds free of anions, the anions apart and the film unpolarised. Then r²SCAN relaxed it for up to about eight steps at one k-point, with the channel's inner planes held, and lined up the two sides by the potentials at their atoms. The insulator's edges are medians over 6 cells of the glass alone, which PET-MAD quenched and r²SCAN relaxed. They are from PBE0 with 1/ε∞ of exact exchange, in one snapshot of PET-MAD's zero-point and 300 K vibrations. The channel's edges are HSE06's at r²SCAN's lattice, with the valence edge raised as spin–orbit coupling raises r²SCAN's. The code is our DFT code, but for the channel's lattice and spin–orbit shift and the glass's ε∞, which are VASP's.", "check_against_measurements": {"summary": "This method failed its check, against internal photoemission from one group on 12 channels and photoemission from seven groups on silicon. Between channels, a change in the insulator's conduction edge over the channel's valence edge was 0.68 eV off (root mean square), where 0.5 was allowed and predicting no change gives 0.70. A change of insulator was 0.69 eV off for electrons, against 0.64, and 0.87 for holes, against 0.92. Without silica, both were about twice as far off as predicting no change. Against internal photoemission, the conduction edges of insulators other than silica lay 0.5 eV too low on silicon, on average, and 0.5 eV too high on germanium. Barriers for holes were 0.7 eV too high on average, and Al₂O₃'s and HfO₂'s on silicon 0.9 to 2.3 eV too high. Nine of the alloy channels weren't compared, SiGe among them. The channel's gap, which the barrier for electrons subtracts, is unchecked, as are the density, the permittivity and the bonds.", "properties": {}}, "caveats": ["The potential feels no long-range field, and it sets where the ions near the interface end up, and so the interface's dipole. Melting eight pairs again in r²SCAN moved their mean barriers by up to 0.7 eV, and the standard errors leave that out.", "A stack has a gap if r²SCAN gives it over 0.3 eV at its one k-point. The others are averaged in, and the mean is unsound if they are the majority.", "By our own rule, a cell is partly crystallised if its cations' strongest Bragg peak is over half a perfect crystal's. Glassy ones have 0.15 to 0.4 of it, and some lie between.", "The hybrid's gaps of these glasses can miss those of real films by about 2 eV either way. Silica's is 9.9 eV against a measured 8.9 (Afanas'ev and Stesmans, 2000)."], "this_stack": {"electron_barrier_ev": 2.09, "hole_barrier_ev": 3.246, "r2scan_gap_at_one_k_point_ev": 1.625}, "mean_of_all_stacks": {"electron_barrier_ev": 1.752, "hole_barrier_ev": 3.585, "percent_with_a_gap": 100.0}, "partly_crystallised": false, "strongest_bragg_peak_of_the_cations": 0.213, "mean_atom_of_the_channel_faces": {"bonds_to_insulator_anions": 2.312, "bonds_to_insulator_cations": 0.188, "bonds_along_the_face": 0.0, "share_with_under_four_bonds": 0.062}, "largest_force_left_ev_angstrom": 0.114, "quench_ps": 13.8, "structure_from_learned_potential": {"lattice_angstrom": [[11.81, 0.0, 0.0], [0.0, 11.81, 0.0], [0.0, 0.0, 35.442]], "sites_fractional": [["In", 0.9845, 0.987, 0.4108], ["In", 0.278, 0.3022, 0.4081], ["In", 0.0141, 0.5542, 0.4308], ["In", 0.2378, 0.7297, 0.4185], ["In", 0.458, 0.9817, 0.4126], ["In", 0.7476, 0.2359, 0.4232], ["In", 0.5298, 0.5027, 0.4243], ["In", 0.7545, 0.7558, 0.4089], ["P", 0.1099, 0.3974, 0.38], ["P", 0.361, 0.1325, 0.3739], ["P", 0.1296, 0.8687, 0.3734], ["P", 0.3837, 0.6168, 0.376], ["P", 0.6272, 0.3634, 0.3778], ["P", 0.8766, 0.131, 0.3751], ["P", 0.6164, 0.8841, 0.3729], ["P", 0.8801, 0.6208, 0.3736], ["In", 0.005, 0.2566, 0.3348], ["In", 0.2437, 0.997, 0.3317], ["In", 0.9995, 0.7485, 0.3323], ["In", 0.2509, 0.5043, 0.3341], ["In", 0.5028, 0.2509, 0.3332], ["In", 0.7508, 0.0043, 0.3332], ["In", 0.4974, 0.747, 0.3334], ["In", 0.7483, 0.4946, 0.3346], ["P", 0.125, 0.125, 0.2916], ["P", 0.375, 0.375, 0.2916], ["P", 0.125, 0.625, 0.2916], ["P", 0.375, 0.875, 0.2916], ["P", 0.625, 0.125, 0.2916], ["P", 0.875, 0.375, 0.2916], ["P", 0.625, 0.625, 0.2916], ["P", 0.875, 0.875, 0.2916], ["In", 0.0, 0.0, 0.2499], ["In", 0.25, 0.25, 0.2499], ["In", 0.0, 0.5, 0.2499], ["In", 0.25, 0.75, 0.2499], ["In", 0.5, 0.0, 0.2499], ["In", 0.75, 0.25, 0.2499], ["In", 0.5, 0.5, 0.2499], ["In", 0.75, 0.75, 0.2499], ["P", 0.125, 0.375, 0.2083], ["P", 0.375, 0.125, 0.2083], ["P", 0.125, 0.875, 0.2083], ["P", 0.375, 0.625, 0.2083], ["P", 0.625, 0.375, 0.2083], ["P", 0.875, 0.125, 0.2083], ["P", 0.625, 0.875, 0.2083], ["P", 0.875, 0.625, 0.2083], ["In", 0.0, 0.25, 0.1666], ["In", 0.25, 0.0, 0.1666], ["In", 0.0, 0.75, 0.1666], ["In", 0.25, 0.5, 0.1666], ["In", 0.5, 0.25, 0.1666], ["In", 0.75, 0.0, 0.1666], ["In", 0.5, 0.75, 0.1666], ["In", 0.75, 0.5, 0.1666], ["P", 0.125, 0.125, 0.125], ["P", 0.375, 0.375, 0.125], ["P", 0.125, 0.625, 0.125], ["P", 0.375, 0.875, 0.125], ["P", 0.625, 0.125, 0.125], ["P", 0.875, 0.375, 0.125], ["P", 0.625, 0.625, 0.125], ["P", 0.875, 0.875, 0.125], ["In", 0.0046, 0.9953, 0.0868], ["In", 0.2612, 0.2425, 0.0836], ["In", 0.0014, 0.504, 0.0838], ["In", 0.2556, 0.7446, 0.0827], ["In", 0.4971, 0.0016, 0.0827], ["In", 0.7442, 0.2539, 0.0851], ["In", 0.5125, 0.4934, 0.0815], ["In", 0.7466, 0.746, 0.0818], ["P", 0.1467, 0.3889, 0.0458], ["P", 0.3704, 0.1128, 0.0393], ["P", 0.1314, 0.8823, 0.0457], ["P", 0.3828, 0.6162, 0.0421], ["P", 0.6382, 0.3666, 0.0367], ["P", 0.8668, 0.1152, 0.0494], ["P", 0.6156, 0.8707, 0.0385], ["P", 0.8702, 0.6135, 0.0395], ["In", 0.0122, 0.244, 0.0252], ["In", 0.2274, 0.9947, 0.9923], ["In", 0.9953, 0.7604, 0.0097], ["In", 0.2977, 0.4641, 0.997], ["In", 0.4968, 0.2369, 0.9981], ["In", 0.7609, 0.9838, 0.0043], ["In", 0.4737, 0.7561, 0.997], ["In", 0.799, 0.4512, 0.9944], ["Si", 0.7908, 0.5341, 0.5608], ["O", 0.8922, 0.4762, 0.5857], ["O", 0.8675, 0.5831, 0.6969], ["O", 0.5333, 0.9095, 0.561], ["O", 0.9635, 0.5365, 0.7889], ["Nb", 0.96, 0.9688, 0.9375], ["O", 0.942, 0.3341, 0.9756], ["O", 0.7872, 0.2801, 0.5967], ["Nb", 0.6804, 0.19, 0.6232], ["Si", 0.0836, 0.535, 0.8131], ["O", 0.1504, 0.4229, 0.6556], ["Si", 0.3335, 0.0583, 0.907], ["O", 0.82, 0.6669, 0.5542], ["Nb", 0.8118, 0.3115, 0.8671], ["Si", 0.651, 0.468, 0.7524], ["O", 0.0667, 0.8334, 0.8407], ["O", 0.0359, 0.944, 0.6388], ["O", 0.3644, 0.4013, 0.4469], ["Nb", 0.158, 0.2541, 0.6229], ["O", 0.4238, 0.3902, 0.8081], ["O", 0.9512, 0.7947, 0.5083], ["O", 0.5101, 0.773, 0.8718], ["O", 0.3294, 0.7856, 0.6541], ["O", 0.3171, 0.2376, 0.6357], ["O", 0.9963, 0.9418, 0.5665], ["Si", 0.8829, 0.3667, 0.6125], ["Si", 0.4166, 0.4504, 0.8493], ["O", 0.351, 0.5949, 0.6108], ["O", 0.1006, 0.405, 0.8241], ["Si", 0.3389, 0.831, 0.697], ["O", 0.5896, 0.0578, 0.7495], ["O", 0.8721, 0.5467, 0.4623], ["O", 0.3177, 0.8215, 0.9763], ["O", 0.4009, 0.0359, 0.7736], ["O", 0.1984, 0.892, 0.5929], ["O", 0.5508, 0.7212, 0.9474], ["O", 0.5766, 0.9818, 0.8217], ["O", 0.5246, 0.5177, 0.6563], ["Nb", 0.5853, 0.9574, 0.8738], ["O", 0.1962, 0.4283, 0.7359], ["Nb", 0.5256, 0.5504, 0.604], ["O", 0.4471, 0.4601, 0.5701], ["O", 0.706, 0.5793, 0.7741], ["O", 0.4219, 0.3497, 0.6909], ["O", 0.9122, 0.7795, 0.6096], ["O", 0.9347, 0.2563, 0.8357], ["O", 0.8493, 0.7183, 0.8322], ["Si", 0.9514, 0.6822, 0.7105], ["Si", 0.7103, 0.14, 0.9324], ["Si", 0.989, 0.8251, 0.4658], ["O", 0.8957, 0.8838, 0.9817], ["O", 0.3862, 0.8291, 0.4415], ["O", 0.9961, 0.3473, 0.8941], ["Si", 0.5268, 0.0731, 0.79], ["O", 0.3558, 0.1871, 0.8923], ["Si", 0.554, 0.3257, 0.8187], ["O", 0.6101, 0.6813, 0.4361], ["Si", 0.4303, 0.2454, 0.6611], ["Nb", 0.8878, 0.8161, 0.5575], ["O", 0.4502, 0.9873, 0.896], ["O", 0.1308, 0.2148, 0.6767], ["Si", 0.3829, 0.7184, 0.8609], ["O", 0.6573, 0.0623, 0.5921], ["O", 0.1321, 0.1106, 0.5998], ["O", 0.2992, 0.5772, 0.9522], ["O", 0.9254, 0.8829, 0.8973], ["Si", 0.5997, 0.7348, 0.9063], ["O", 0.8772, 0.8489, 0.4377], ["O", 0.1627, 0.2368, 0.8621], ["O", 0.5414, 0.3957, 0.8606], ["O", 0.3306, 0.7985, 0.8281], ["O", 0.1803, 0.6231, 0.5736], ["Si", 0.7787, 0.5582, 0.9035], ["O", 0.738, 0.1439, 0.6645], ["O", 0.2833, 0.4897, 0.5138], ["Si", 0.0029, 0.8112, 0.6422], ["O", 0.3543, 0.7755, 0.5652], ["Nb", 0.2798, 0.5014, 0.5686], ["O", 0.2372, 0.9951, 0.8823], ["O", 0.6754, 0.8517, 0.9011], ["O", 0.1858, 0.5898, 0.7879], ["O", 0.639, 0.0578, 0.5178], ["O", 0.0608, 0.6069, 0.8503], ["O", 0.9906, 0.1222, 0.9168], ["O", 0.8822, 0.6465, 0.9055], ["Si", 0.4571, 0.4818, 0.6948], ["O", 0.488, 0.0746, 0.4601], ["O", 0.5467, 0.7061, 0.5932], ["O", 0.0551, 0.9447, 0.4616], ["O", 0.7085, 0.081, 0.4465], ["O", 0.6635, 0.0798, 0.8933], ["O", 0.0021, 0.3014, 0.6161], ["O", 0.8027, 0.0529, 0.9512], ["O", 0.2765, 0.7468, 0.7274], ["Si", 0.0515, 0.3106, 0.8527], ["Si", 0.6462, 0.9836, 0.5557], ["O", 0.297, 0.9605, 0.7052], ["Si", 0.8473, 0.4468, 0.6956], ["O", 0.0649, 0.7238, 0.4464], ["O", 0.6944, 0.273, 0.8393], ["O", 0.4046, 0.3562, 0.9735], ["Si", 0.0915, 0.9773, 0.5979], ["O", 0.3228, 0.0626, 0.9513], ["O", 0.6168, 0.1566, 0.9641], ["O", 0.2031, 0.5621, 0.4466], ["O", 0.0774, 0.625, 0.7149], ["O", 0.1182, 0.6752, 0.982], ["Si", 0.2621, 0.2858, 0.8903], ["O", 0.5986, 0.8902, 0.4697], ["O", 0.6518, 0.4664, 0.4625], ["O", 0.3151, 0.4038, 0.8764], ["O", 0.1888, 0.9962, 0.8], ["O", 0.0964, 0.1581, 0.9815], ["Nb", 0.2213, 0.5962, 0.7352], ["O", 0.6292, 0.3751, 0.7837], ["O", 0.9499, 0.7888, 0.6833], ["O", 0.5389, 0.2642, 0.6337], ["O", 0.8029, 0.47, 0.8679], ["O", 0.7787, 0.2486, 0.9156], ["O", 0.0968, 0.733, 0.9123], ["Si", 0.3116, 0.513, 0.4698], ["O", 0.5235, 0.7263, 0.5198], ["Nb", 0.4469, 0.0142, 0.722], ["O", 0.5393, 0.5068, 0.7302], ["O", 0.8299, 0.4057, 0.6531], ["O", 0.4058, 0.5877, 0.8495], ["O", 0.1128, 0.7303, 0.6368], ["Nb", 0.2069, 0.9073, 0.8371], ["O", 0.6746, 0.5197, 0.5866], ["Si", 0.6116, 0.0333, 0.4737], ["O", 0.7766, 0.4634, 0.5227], ["Nb", 0.231, 0.7134, 0.947], ["O", 0.1018, 0.932, 0.9527], ["Si", 0.7808, 0.451, 0.4765], ["Nb", 0.2506, 0.7422, 0.6077], ["O", 0.2108, 0.3697, 0.5848], ["O", 0.9052, 0.7323, 0.7507], ["O", 0.308, 0.7363, 0.8978], ["Nb", 0.1101, 0.3584, 0.6985], ["O", 0.6647, 0.6252, 0.8914], ["O", 0.7563, 0.9003, 0.553], ["O", 0.1911, 0.3043, 0.9301], ["O", 0.8267, 0.3269, 0.4633], ["Nb", 0.8454, 0.6417, 0.7894], ["O", 0.4162, 0.6043, 0.4649], ["O", 0.7603, 0.4902, 0.9416], ["Nb", 0.0409, 0.2535, 0.9409], ["O", 0.7405, 0.4192, 0.7219], ["O", 0.4741, 0.8587, 0.7086], ["O", 0.3451, 0.5559, 0.7028], ["O", 0.4518, 0.1309, 0.6856], ["Si", 0.4874, 0.782, 0.5605], ["Nb", 0.9911, 0.7325, 0.8765], ["O", 0.5198, 0.1927, 0.8108], ["O", 0.9576, 0.3832, 0.7125], ["Nb", 0.5098, 0.7551, 0.468]]}, "structure_after_r2scan": {"lattice_angstrom": [[11.81, 0.0, 0.0], [0.0, 11.81, 0.0], [0.0, 0.0, 35.442]], "sites_fractional": [["In", 0.979, 0.9857, 0.4113], ["In", 0.2763, 0.2962, 0.4093], ["In", 0.0043, 0.5585, 0.4287], ["In", 0.2351, 0.7317, 0.4184], ["In", 0.4641, 0.9813, 0.4111], ["In", 0.7445, 0.2399, 0.4238], ["In", 0.5156, 0.5067, 0.4221], ["In", 0.7609, 0.7318, 0.4158], ["P", 0.1085, 0.3927, 0.3806], ["P", 0.3623, 0.1311, 0.3731], ["P", 0.1272, 0.8713, 0.3738], ["P", 0.3793, 0.6208, 0.3755], ["P", 0.6215, 0.3641, 0.3778], ["P", 0.872, 0.1313, 0.376], ["P", 0.6247, 0.8748, 0.3761], ["P", 0.881, 0.6191, 0.3708], ["In", 0.0036, 0.2541, 0.3349], ["In", 0.2436, 0.9972, 0.3316], ["In", 0.001, 0.7512, 0.3317], ["In", 0.2488, 0.5009, 0.3345], ["In", 0.5019, 0.2501, 0.3326], ["In", 0.7475, 0.0001, 0.3342], ["In", 0.5009, 0.7497, 0.334], ["In", 0.7444, 0.4909, 0.3342], ["P", 0.125, 0.125, 0.2916], ["P", 0.375, 0.375, 0.2916], ["P", 0.125, 0.625, 0.2916], ["P", 0.375, 0.875, 0.2916], ["P", 0.625, 0.125, 0.2916], ["P", 0.875, 0.375, 0.2916], ["P", 0.625, 0.625, 0.2916], ["P", 0.875, 0.875, 0.2916], ["In", 0.0, 0.0, 0.2499], ["In", 0.25, 0.25, 0.2499], ["In", 0.0, 0.5, 0.2499], ["In", 0.25, 0.75, 0.2499], ["In", 0.5, 0.0, 0.2499], ["In", 0.75, 0.25, 0.2499], ["In", 0.5, 0.5, 0.2499], ["In", 0.75, 0.75, 0.2499], ["P", 0.125, 0.375, 0.2083], ["P", 0.375, 0.125, 0.2083], ["P", 0.125, 0.875, 0.2083], ["P", 0.375, 0.625, 0.2083], ["P", 0.625, 0.375, 0.2083], ["P", 0.875, 0.125, 0.2083], ["P", 0.625, 0.875, 0.2083], ["P", 0.875, 0.625, 0.2083], ["In", 0.0, 0.25, 0.1666], ["In", 0.25, 0.0, 0.1666], ["In", 0.0, 0.75, 0.1666], ["In", 0.25, 0.5, 0.1666], ["In", 0.5, 0.25, 0.1666], ["In", 0.75, 0.0, 0.1666], ["In", 0.5, 0.75, 0.1666], ["In", 0.75, 0.5, 0.1666], ["P", 0.125, 0.125, 0.125], ["P", 0.375, 0.375, 0.125], ["P", 0.125, 0.625, 0.125], ["P", 0.375, 0.875, 0.125], ["P", 0.625, 0.125, 0.125], ["P", 0.875, 0.375, 0.125], ["P", 0.625, 0.625, 0.125], ["P", 0.875, 0.875, 0.125], ["In", 0.0015, 0.9989, 0.0866], ["In", 0.2593, 0.2418, 0.0823], ["In", 0.0023, 0.5007, 0.0825], ["In", 0.2553, 0.7442, 0.0829], ["In", 0.4977, 0.0008, 0.0821], ["In", 0.7414, 0.2567, 0.0851], ["In", 0.5109, 0.4938, 0.0813], ["In", 0.7466, 0.7447, 0.0812], ["P", 0.1397, 0.3796, 0.0419], ["P", 0.3678, 0.108, 0.0377], ["P", 0.1285, 0.8806, 0.0465], ["P", 0.3782, 0.6129, 0.0412], ["P", 0.6321, 0.3656, 0.0358], ["P", 0.8608, 0.116, 0.0493], ["P", 0.614, 0.8671, 0.0373], ["P", 0.8655, 0.6083, 0.0381], ["In", 0.0024, 0.2376, 0.0188], ["In", 0.2343, 0.9728, 0.9917], ["In", 0.992, 0.7584, 0.0108], ["In", 0.2908, 0.4649, 0.9955], ["In", 0.4909, 0.2374, 0.9966], ["In", 0.7595, 0.9847, 0.0038], ["In", 0.4715, 0.7504, 0.9958], ["In", 0.7894, 0.4483, 0.9918], ["Si", 0.773, 0.5378, 0.5571], ["O", 0.8732, 0.4829, 0.5832], ["O", 0.8483, 0.5794, 0.702], ["O", 0.5264, 0.9119, 0.5656], ["O", 0.9396, 0.5366, 0.7864], ["Nb", 0.9666, 0.9694, 0.9391], ["O", 0.9248, 0.3312, 0.9715], ["O", 0.764, 0.2914, 0.5957], ["Nb", 0.667, 0.1919, 0.6222], ["Si", 0.06, 0.5324, 0.8105], ["O", 0.1239, 0.419, 0.6554], ["Si", 0.3143, 0.0539, 0.9048], ["O", 0.7963, 0.6713, 0.5503], ["Nb", 0.7909, 0.3008, 0.8619], ["Si", 0.6297, 0.4672, 0.7503], ["O", 0.0476, 0.8239, 0.8426], ["O", 0.0151, 0.9394, 0.6366], ["O", 0.3603, 0.4076, 0.4459], ["Nb", 0.1353, 0.2539, 0.621], ["O", 0.3977, 0.3909, 0.8052], ["O", 0.9525, 0.788, 0.5087], ["O", 0.487, 0.7677, 0.8697], ["O", 0.3097, 0.782, 0.6522], ["O", 0.2947, 0.2376, 0.6335], ["O", 0.9752, 0.9453, 0.5645], ["Si", 0.8638, 0.3751, 0.6109], ["Si", 0.3889, 0.4456, 0.8473], ["O", 0.335, 0.5931, 0.6078], ["O", 0.0787, 0.4005, 0.8187], ["Si", 0.3213, 0.8239, 0.6954], ["O", 0.5642, 0.0547, 0.7477], ["O", 0.8424, 0.5766, 0.4553], ["O", 0.3159, 0.8152, 0.9748], ["O", 0.3762, 0.0294, 0.7717], ["O", 0.1772, 0.8912, 0.5904], ["O", 0.5385, 0.7193, 0.9445], ["O", 0.5506, 0.9817, 0.8205], ["O", 0.5069, 0.5098, 0.6534], ["Nb", 0.5662, 0.953, 0.8723], ["O", 0.1765, 0.4214, 0.734], ["Nb", 0.5074, 0.5472, 0.6015], ["O", 0.4282, 0.4572, 0.5672], ["O", 0.6867, 0.5786, 0.7709], ["O", 0.4088, 0.3412, 0.6882], ["O", 0.894, 0.7761, 0.6057], ["O", 0.9119, 0.2509, 0.8284], ["O", 0.8313, 0.7148, 0.8301], ["Si", 0.9351, 0.6818, 0.7099], ["Si", 0.7022, 0.1324, 0.9306], ["Si", 0.9873, 0.8255, 0.4664], ["O", 0.9003, 0.8906, 0.9842], ["O", 0.3802, 0.8346, 0.4404], ["O", 0.9733, 0.34, 0.8871], ["Si", 0.5002, 0.0706, 0.7882], ["O", 0.3332, 0.1814, 0.8883], ["Si", 0.5267, 0.3245, 0.816], ["O", 0.6004, 0.6845, 0.4384], ["Si", 0.4102, 0.2382, 0.6579], ["Nb", 0.872, 0.817, 0.5542], ["O", 0.4338, 0.9835, 0.8965], ["O", 0.1083, 0.2083, 0.6739], ["Si", 0.3593, 0.715, 0.859], ["O", 0.6666, 0.0564, 0.5935], ["O", 0.1099, 0.1101, 0.598], ["O", 0.2904, 0.5755, 0.9495], ["O", 0.922, 0.8717, 0.9026], ["Si", 0.581, 0.7278, 0.9025], ["O", 0.874, 0.8476, 0.4391], ["O", 0.1402, 0.2293, 0.8557], ["O", 0.5127, 0.3891, 0.8585], ["O", 0.3101, 0.7919, 0.8248], ["O", 0.1672, 0.626, 0.5699], ["Si", 0.7518, 0.5472, 0.9011], ["O", 0.7251, 0.1643, 0.6652], ["O", 0.2659, 0.4877, 0.5118], ["Si", 0.9833, 0.8058, 0.639], ["O", 0.3432, 0.7844, 0.5661], ["Nb", 0.2632, 0.499, 0.5663], ["O", 0.2212, 0.9902, 0.879], ["O", 0.6592, 0.8422, 0.8956], ["O", 0.1623, 0.587, 0.7852], ["O", 0.6126, 0.0671, 0.5204], ["O", 0.0383, 0.5991, 0.8487], ["O", 0.9742, 0.1098, 0.9068], ["O", 0.8554, 0.6358, 0.9031], ["Si", 0.4381, 0.4747, 0.6919], ["O", 0.4822, 0.0843, 0.4573], ["O", 0.5315, 0.7038, 0.594], ["O", 0.0497, 0.9468, 0.4628], ["O", 0.7058, 0.0927, 0.4523], ["O", 0.6491, 0.0713, 0.8924], ["O", 0.9803, 0.3037, 0.6134], ["O", 0.7956, 0.048, 0.9498], ["O", 0.2649, 0.7363, 0.7259], ["Si", 0.0292, 0.3031, 0.8458], ["Si", 0.6367, 0.9864, 0.5561], ["O", 0.2752, 0.9512, 0.7047], ["Si", 0.8279, 0.4446, 0.6958], ["O", 0.0617, 0.7256, 0.4459], ["O", 0.6672, 0.2649, 0.837], ["O", 0.3913, 0.3511, 0.9719], ["Si", 0.0707, 0.9766, 0.5961], ["O", 0.2986, 0.0639, 0.9488], ["O", 0.6103, 0.1574, 0.9621], ["O", 0.1925, 0.5595, 0.4439], ["O", 0.0617, 0.6245, 0.7122], ["O", 0.118, 0.6709, 0.985], ["Si", 0.2354, 0.2758, 0.8859], ["O", 0.586, 0.8993, 0.4713], ["O", 0.6363, 0.4656, 0.4604], ["O", 0.2863, 0.3964, 0.8735], ["O", 0.1609, 0.9831, 0.7974], ["O", 0.0423, 0.1317, 0.973], ["Nb", 0.2033, 0.5888, 0.7329], ["O", 0.6057, 0.376, 0.7823], ["O", 0.9268, 0.7795, 0.6793], ["O", 0.5172, 0.2515, 0.6294], ["O", 0.7774, 0.4577, 0.8661], ["O", 0.7724, 0.2382, 0.9117], ["O", 0.076, 0.7054, 0.9143], ["Si", 0.3005, 0.5165, 0.4686], ["O", 0.5116, 0.7343, 0.521], ["Nb", 0.4247, 0.009, 0.7199], ["O", 0.517, 0.5033, 0.7278], ["O", 0.8182, 0.4195, 0.6516], ["O", 0.3784, 0.5827, 0.8491], ["O", 0.0942, 0.7269, 0.6337], ["Nb", 0.1857, 0.8986, 0.8353], ["O", 0.654, 0.5178, 0.5809], ["Si", 0.6002, 0.0426, 0.4754], ["O", 0.7728, 0.4706, 0.5178], ["Nb", 0.2181, 0.7094, 0.9461], ["O", 0.1054, 0.9104, 0.9508], ["Si", 0.7681, 0.4669, 0.4718], ["Nb", 0.233, 0.7423, 0.605], ["O", 0.1894, 0.3707, 0.5834], ["O", 0.8955, 0.7393, 0.7497], ["O", 0.2821, 0.74, 0.8951], ["Nb", 0.0879, 0.3491, 0.6978], ["O", 0.6393, 0.6146, 0.8875], ["O", 0.7429, 0.9036, 0.5459], ["O", 0.1612, 0.2868, 0.9256], ["O", 0.8316, 0.3539, 0.4557], ["Nb", 0.8257, 0.6458, 0.7862], ["O", 0.3988, 0.6145, 0.4661], ["O", 0.7325, 0.4832, 0.9401], ["Nb", 0.0076, 0.2429, 0.9331], ["O", 0.7166, 0.4137, 0.7196], ["O", 0.456, 0.8551, 0.706], ["O", 0.3226, 0.5447, 0.6983], ["O", 0.4273, 0.1221, 0.682], ["Si", 0.4769, 0.7862, 0.5621], ["Nb", 0.9721, 0.7222, 0.8781], ["O", 0.4915, 0.1925, 0.8071], ["O", 0.9356, 0.3746, 0.7118], ["Nb", 0.4996, 0.7614, 0.4688]]}, "definitions": "The barrier for holes is the channel's valence edge less the insulator's, and that for electrons is the insulator's conduction edge less the channel's. By our own rule, the glass's valence edge passes over one filled level for every 20 anions, which in oxides usually puts it 0.2 to 0.7 eV under the highest, and with nitrogen can put it further. Its conduction edge passes over up to as many empty levels that are spread over fewer than ten atoms.", "run_times": ["r²SCAN and HSE06 on the channel's crystal in our DFT code (8 atoms): 28 s on 16 vCPUs (AMD EPYC).", "melt, quench and vibrations of the glass with PET-MAD, 6 runs (112 atoms): 2,250 to 2,415 s each on 4 vCPUs (AMD EPYC).", "r²SCAN relaxation of the glass in our DFT code, 6 runs (112 atoms): 151 to 645 s each on 16 vCPUs (AMD EPYC, Intel Xeon).", "levels of the glass in our DFT code, once with HSE06 and twice with dielectric-dependent PBE0, 6 runs (112 atoms): 336 to 1,456 s each on 16 vCPUs (AMD EPYC, Intel Xeon).", "melt and quench of the insulator on the channel with PET-MAD, 10 runs (244 atoms): 510 to 2,086 s each on 16 vCPUs (AMD EPYC, Intel Xeon).", "r²SCAN relaxation of the stack in our DFT code, 10 runs (244 atoms): 252 to 697 s each on 16 vCPUs (AMD EPYC, Intel Xeon)."]}